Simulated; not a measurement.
{"formula": "BaAg2SiSe4", "space_group": "I-42m", "property": "electronic permittivity and Born charges", "method": {"name": "HSE06 perturbation theory, with the ions held, on the structure from r²SCAN+rVV10", "program": "dft", "known_error": "In our tests of HSE06 on 19 crystals without moments, the electronic permittivity was typically 2% from the measured one, and at worst 35% too low."}, "notes": ["Those differ slightly, which adds to the error of any difference between the runs, and can by itself fail a check.", "The indices and the reflectance, at normal incidence, hold well below the gap and above the vibrations, and the polarisability is by Clausius and Mossotti's relation. A single permittivity is a mean over directions, and the single index and the reflectance follow from the mean electronic permittivity. The principal indices are listed lowest first, and the birefringence is their spread.", "Tensors have x along a and y in the plane of a and b, and a Born tensor is that of the atom at its site's listed position, with a row for each direction of the field.", "The structure's stability wasn't tested in HSE06.", "The remaining notes are on the crystal's structure and ground state.", "r²SCAN+rVV10 puts Cu's and Ag's filled d levels too high, so such a compound's gap is typically 0.6 to 1.1 eV too narrow, and can close."], "caution": "Some of these results are doubtful; see the notes after them.", "structure": {"cell": {"a": 7.073, "c": 8.221}, "sites": [["Ag", "4d", 0, 0.5, 0.25], ["Ba", "2a", 0, 0, 0], ["Si", "2b", 0, 0, 0.5], ["Se", "8i", 0.1887, 0.1887, 0.3458]], "relaxed_in": "r²SCAN+rVV10", "starting_structure": "a calculated one from the Open Quantum Materials Database"}, "values": {"electronic_permittivity": 6.26, "refractive_index": 2.5, "principal_refractive_indices": [2.357, 2.572, 2.572], "birefringence": 0.214, "reflectance_below_the_gap": 0.184, "electronic_polarisability_Å3_per_formula_unit": 31.3, "electronic_permittivity_tensor": [[6.61, 0, 0], [0, 6.61, 0], [0, 0, 5.56]], "born_charges_e": [{"site": "Ag", "mean": 1.18, "tensor": [[1.48, 0.07, 0], [-0.07, 1.48, 0], [0, 0, 0.57]]}, {"site": "Ba", "mean": 2.78, "tensor": [[2.68, 0, 0], [0, 2.68, 0], [0, 0, 2.97]]}, {"site": "Si", "mean": 2.67, "tensor": [[2.53, 0, 0], [0, 2.53, 0], [0, 0, 2.93]]}, {"site": "Se", "mean": -1.95, "tensor": [[-2.04, -0.44, 0.18], [-0.44, -2.04, 0.18], [0.26, 0.26, -1.76]]}]}, "ground_state": {"method": "r²SCAN+rVV10", "program": "dft", "energy_above_hull_meV_per_atom": 0, "magnetic_order": "none"}, "notes_on_the_results": {"notes": ["The field's k-mesh was a little too coarse. So HSE06's response is corrected by two thirds of the change that r²SCAN shows from that mesh to a converged one, since HSE06's electronic permittivity changed by about that share in our tests. Uncorrected, the mean electronic permittivity is 6.12.", "Where the gap without exact exchange is narrow or closed, as it is here, HSE06's electronic permittivity can be far off."]}, "run_times": {"this_property": ["HSE06 single point (8 atoms, 45 k-points): 20 s on 16 vCPUs (AMD EPYC).", "HSE06 DFPT permittivity and Born charges with their ground state (8 atoms, 45 k-points): 9.2 min on 16 vCPUs (AMD EPYC).", "r²SCAN DFPT permittivity and Born charges with their ground state (8 atoms, 45 k-points): 99 s on 4 vCPUs (AMD EPYC).", "r²SCAN DFPT permittivity and Born charges with their ground state (8 atoms, 5×5×5 k-mesh, 5×5×5 k-mesh for the density and further k-points of its own for the field's response): 22 s on 16 vCPUs (AMD EPYC).", "Together these used 2.8 vCPU-hours."]}}